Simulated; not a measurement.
{"formula": "Cs3Ce2NpTe6", "space_group": "C2/m", "property": "relaxed structure and formation energy", "method": {"name": "r²SCAN+rVV10", "program": "dft", "known_error": "On compounds of Pa to Cm in our tests, with or without rVV10, it missed over 50 measured formation enthalpies by 0.07 to 0.08 eV per atom and 147 volumes by 2.2% on average."}, "notes": ["A learned potential took the relaxation's first steps, and DFT finished it. No distortion of lower symmetry was looked for, except any that an order of spins or orbitals brings, so the crystal may be unstable against one.", "The values with spin–orbit coupling rest on a further run, with no atom moved and the spins started along c. All the others leave it out. With Pa to Cm we haven't tested the coupling's effect on the formation energy against measurement, and it can differ much between functionals and between programs.", "The hull is built from a list of measured and predicted phases of these elements, in the same method. Most of those were relaxed by a learned potential and then loosely by DFT, which in a few left the potential's cell as it was.", "In our tests the cohesive energies of Th to Cm missed by up to 1 eV per atom.", "A label such as Cs1 counts that element's sites, in the structure's order.", "The formation energy is relative to bcc Cs, fcc Ce, α-Np and trigonal Te.", "Our list of phases has no other structure of this formula, so none was compared.", "r²SCAN leaves the 4f electron of trivalent Ce at the Fermi level, which can make an insulator a metal. A partly filled 4f shell has several states in r²SCAN, and a calculation can end in one that is up to 0.1 eV per atom above the lowest.", "A partly filled 5f shell has several states in r²SCAN, and a calculation can end in one that is up to 0.1 eV per atom above the lowest, with another gap and another ranking of the magnetic orders.", "The moments on neptunium are the spins alone, without the orbital moment, which opposes the spin and is usually as large or larger. The real moments on neptunium, and their order, may be quite different, or they may vanish.", "Neptunium has no stable isotope, so this crystal is radioactive.", "Its gap is called direct or indirect in the zone of the magnetic cell, which is twice as large as the crystal's primitive cell and folds its bands.", "r²SCAN+rVV10 can choose the wrong magnetic order, or give one to a crystal that really has none.", "The moment on Ce is the spin alone, without the orbital moment, which opposes the spin and is usually larger."], "caution": "Some of these results are doubtful; see the notes after them.", "values": {"formation_energy_eV_per_atom": -1.6, "energy_above_hull_meV_per_atom": 0, "cohesive_energy_eV_per_atom": 4.18, "band_gap_eV": 0.96, "gap_is_direct": false, "least_direct_gap_eV": 0.98, "density_g_per_cm3": 5.57, "volume_Å3_per_atom": 41.75, "magnetic_order": "antiferromagnetic", "kind_of_order_is_decided_in_this_method": false, "net_moment_μB_per_formula_unit": 0.0, "formation_energy_with_spin_orbit_eV_per_atom": -1.577, "band_gap_with_spin_orbit_eV": 0.88, "dimensions_of_bonding": 3, "is_polar": false, "nearest_neighbours_Å": {"Np–Te": 3.19, "Ce–Te": 3.21, "Cs–Te": 3.8}, "neighbours": {"Cs1": "6 Te (4 at 3.80 and 2 at 3.82 Å) [CsTe₆ octahedron, angles 75 to 105°]", "Cs2": "6 Te (2 at 3.80, 2 at 3.81 and 2 at 3.82 Å) [CsTe₆ octahedron, angles 75 to 105°]", "Ce": "6 Te (2 at 3.21 and 4 at 3.22 Å) [CeTe₆ octahedron, angles 86 to 94°]", "Np": "6 Te at 3.19 Å [NpTe₆ octahedron, angles 87 to 93°]", "Te1": "1 Np at 3.19 Å, 2 Ce at 3.22 Å and 3 Cs (2 at 3.81 and 1 at 3.82 Å)", "Te2": "1 Np at 3.19 Å, 2 Ce at 3.21 and 3.22 Å and 3 Cs (2 at 3.80 and 1 at 3.82 Å)"}, "lowest_mixture_of_other_formulas": null, "energy_above_that_mixture_meV_per_atom": null}, "structure": {"cell": {"a": 8.088, "b": 14.014, "c": 9.242, "beta": 106.96}, "sites": [["Cs", "2a", 0, 0, 0], ["Cs", "4g", 0, 0.3323, 0], ["Ce", "4h", 0, 0.1665, 0.5], ["Np", "2d", 0, 0.5, 0.5], ["Te", "4i", 0.2349, 0, 0.6963], ["Te", "8j", 0.2306, 0.3348, 0.6959]], "relaxed_in": "r²SCAN+rVV10", "before_relaxation": {"source": "a calculated one from the Alexandria database", "space_group": "C2/m", "cell": {"a": 8.126, "b": 14.074, "c": 9.318, "beta": 106.89}, "sites": [["Cs", "2a", 0, 0, 0], ["Cs", "4g", 0, 0.3322, 0], ["Ce", "4h", 0, 0.1665, 0.5], ["Np", "2d", 0, 0.5, 0.5], ["Te", "4i", 0.2343, 0, 0.693], ["Te", "8j", 0.2291, 0.335, 0.6923]]}}, "notes_on_the_results": {"notes": ["A run with spin–orbit coupling can settle in several states, so it was started both afresh and from the saved density of a run without the coupling. The start from the density gives the values with the coupling, since it ended 67 meV per Ce or Np atom below the fresh start, which had a gap of 0.62 eV. These starts can't rule out a still lower state. Each run that read the density was on the DFT code, and its time includes a repeat of the run that saved it.", "Its opposed spins lie so far apart that its lead over parallel ones probably comes from another filling of the orbitals, and not from their coupling, so the kind of order isn't decided.", "Through its 6 Te, Ce shares edges with 3 Ce and 3 Np. Through its 6 Te, Np shares edges with 6 Ce. That count leaves out Cs.", "Beside the open 4f shell of trivalent Ce, the gap in r²SCAN+rVV10 usually opens at the 4f levels, and one of this size was typically a third of HSE06's in our tests."]}, "run_times": {"relaxation_and_ground_state": ["The learned potential PET-OMat, first guess at the structure, which DFT may not use (12 atoms): 11 s on 4 vCPUs (AMD EPYC).", "r²SCAN+rVV10 single point (12 atoms, 3×3×3 k-mesh, spin-polarised): 9.0 min on 4 vCPUs (AMD EPYC).", "r²SCAN+rVV10 single point, 15 runs (spin-polarised): from 34 s (12 atoms, 45 k-points, light settings) to 10 min (24 atoms, 24 k-points, light settings) on 16 vCPUs, summing to 45 min.", "r²SCAN+rVV10 relaxation, with its SCF unconverged, 3 runs (spin-polarised): from 3.7 min (12 atoms, 36 k-points) to 21 min (24 atoms, 50 k-points, 3 steps) on 16 vCPUs (Intel Xeon), summing to 37 min.", "r²SCAN+rVV10 relaxation (12 atoms, 36 k-points, spin-polarised, 6 steps): 13 min on 16 vCPUs (Intel Xeon).", "r²SCAN+rVV10 relaxation, 2 runs (spin-polarised, 4 steps): 14 min (12 atoms, 100 k-points) and 31 min (24 atoms, 50 k-points) on 32 vCPUs (Intel Xeon).", "r²SCAN+rVV10 single point with band energies, 3 runs (24 atoms, spin-polarised): from 15 min (50 k-points, bands at 22 k-points) to 27 min (50 k-points, bands at 80 k-points) on 16 vCPUs (Intel Xeon), summing to 68 min.", "r²SCAN+rVV10+SOC single point with band energies, 2 runs (24 atoms, 12 k-points, bands at 10 k-points): 48 to 92 min each on 16 vCPUs.", "Together these used 105 vCPU-hours."]}}